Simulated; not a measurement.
{"formula": "Si", "space_group": "P222_1", "property": "Bader charges", "method": {"name": "r²SCAN, with Bader's analysis of the density", "program": "our DFT code", "known_error": "In our tests on over 100 crystals, our DFT code's and VASP's mean charges of an element differed by 0.01 e in the median, and by about 0.3 e at most, in perchlorates, where our DFT code's match a calculation with all the electrons."}, "notes": ["A Bader charge is not an oxidation state: in a salt it's usually smaller, and in an alloy it also counts how the atoms share the space.", "Our own script averages the atoms' charges, and gives any maximum of the density on a bond between two like atoms of a non-metal or metalloid to those atoms."], "structure": {"cell": {"a": 5.422, "b": 12.954, "c": 5.316}, "sites": [["Si", "2a", 0.2366, 0, 0], ["Si", "2c", 0, 0.312, 0.25], ["Si", "2c", 0, 0.8871, 0.25], ["Si", "2d", 0.5, 0.0986, 0.25], ["Si", "2d", 0.5, 0.6746, 0.25], ["Si", "4e", 0.1555, 0.4152, 0.9187], ["Si", "4e", 0.2687, 0.2118, 0.4929]], "relaxed_in": "r²SCAN", "starting_structure": "a calculated one from the Open Quantum Materials Database"}, "values": {"mean_charges_e": {"Si": 0.0}, "mean_basin_volumes_Å3": {"Si": 20.7}}, "ground_state": {"method": "r²SCAN", "program": "our DFT code", "energy_above_hull_meV_per_atom": 60, "magnetic_order": "none"}, "notes_on_the_results": {"notes": ["The remaining notes are on the crystal's structure and ground state.", "The crystal lies 60 meV per atom above another structure of this formula, a measured one (COD 4104917) in space group Fd-3m.", "At its size, the gap in r²SCAN is typically 20 to 40% too narrow, by our tests, and can be under half the real one."]}, "run_times": {"this_property": ["Our DFT code, r²SCAN single point with Bader charges (18 atoms, 100 k-points): 42 s on 4 vCPUs (Intel Xeon)."]}}